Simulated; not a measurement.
{"formula": "BaN4", "space_group": "P-1", "property": "electric field gradients and quadrupole couplings", "method": {"name": "r²SCAN", "program": "dft", "known_error": "In our tests on 74 crystals, 83 quadrupole couplings of various elements lay typically 10% from the measured ones, and within 25% four times in five, though small ones can be far off."}, "notes": ["The gradients are for atoms at rest. Vzz is the tensor's principal value of largest size. A coupling is the size of eQVzz/h, for the isotope's tabulated quadrupole moment Q (Stone, IAEA, INDC(NDS)-0833, 2021). A site's number counts its element's sites in the structure's order."], "caution": "Some of these results are doubtful; see the notes after them.", "values": {"sites": {"Ba": {"Vzz_1e21_V_per_m2": -12.1, "asymmetry": 0.55, "isotope": "137Ba", "quadrupole_coupling_size_MHz": 69.3, "highest_NQR_line_MHz": 36.4}, "N1": {"Vzz_1e21_V_per_m2": -8.01, "asymmetry": 0.63, "Vzz_axis": "towards a neighbouring N", "isotope": "14N", "quadrupole_coupling_size_MHz": 3.96, "highest_NQR_line_MHz": 3.59}, "N2": {"Vzz_1e21_V_per_m2": -4.75, "asymmetry": 0.85, "Vzz_axis": "towards a neighbouring N", "isotope": "14N", "quadrupole_coupling_size_MHz": 2.35, "highest_NQR_line_MHz": 2.26}, "N3": {"Vzz_1e21_V_per_m2": -5.67, "asymmetry": 0.59, "Vzz_axis": "towards a neighbouring N", "isotope": "14N", "quadrupole_coupling_size_MHz": 2.8, "highest_NQR_line_MHz": 2.52}, "N4": {"Vzz_1e21_V_per_m2": -5.28, "asymmetry": 0.69, "Vzz_axis": "towards a neighbouring N", "isotope": "14N", "quadrupole_coupling_size_MHz": 2.61, "highest_NQR_line_MHz": 2.41}}}, "structure": {"cell": {"a": 4.297, "b": 4.983, "c": 8.232, "alpha": 101.27, "beta": 98.29, "gamma": 102.67}, "sites": [["Ba", "2i", 0.0556, 0.137, 0.2859], ["N", "2i", 0.024, 0.4263, 0.9447], ["N", "2i", 0.2967, 0.7283, 0.47], ["N", "2i", 0.4371, 0.0472, 0.0522], ["N", "2i", 0.4866, 0.7397, 0.3809]], "relaxed_in": "r²SCAN", "starting_structure": "a calculated one from the Alexandria database"}, "ground_state": {"method": "r²SCAN", "program": "dft", "energy_above_hull_meV_per_atom": 21, "magnetic_order": "none"}, "notes_on_the_results": {"notes": ["By Löwdin's projections, N1's p orbital along the axis of Vzz holds 1.31 electrons, and the two across it 1.09 each on average; N3's p orbital along the axis of Vzz holds 1.28 electrons, and the two across it 1.16 each on average; N4's p orbital along the axis of Vzz holds 1.28 electrons, and the two across it 1.17 each on average. These counts move charge from anions to cations, so they compare only between sites with like neighbours, and to about 0.03 electron. In our tests such counts followed large changes of a gradient, but not always those of about 10%.", "At Ba, a coarser mesh of k-points may change the gradient by up to a quarter, or by 0.04 × 10²¹ V/m² where it is small.", "Where the asymmetry is near 1, Vzz's sign and axis say little."]}, "run_times": {"this_property": ["r²SCAN single point with electric field gradients, 2 runs (10 atoms): 22 s (1,232 k-points) and 28 s (2,464 k-points) on 16 vCPUs (AMD EPYC).", "r²SCAN single point (10 atoms, 600 k-points): 17 s on 16 vCPUs (AMD EPYC).", "Together these used 18 vCPU-minutes."]}}